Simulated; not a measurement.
{"formula": "In3AsSe6", "space_group": "P-1", "property": "point defect", "of": {"defect": "Fe on As's site"}, "method": {"name": "r²SCAN+rVV10 supercell at one k-point, searched from several starting structures in PBEsol, corrected for its size, and set against HSE06's band edges", "program": "VASP 6.6.1, with our DFT code for the band edges and the permittivity, and pydefect 0.10.1 for the correction", "known_error": "Twenty-nine levels of Ti to Cu, nearly all in tetrahedral semiconductors, were 0.2 eV from measured ones on average, but both in gaps of over 3.5 eV were 0.8 too high; formation energies were 0.5 eV off for Schottky and Frenkel pairs, nearly all in halides, and a like calculation of neutral oxygen vacancies was 0.8 eV off."}, "notes": ["Charges from +3 to −3 were calculated, in a supercell of 60 atoms whose images lie 12.1 Å apart. There, at one mean-value k-point, away from Γ, VASP relaxed 34 defect structures with PBEsol, and then, with r²SCAN+rVV10, the best at each charge that the defect held. A relaxation stops, often at its first step in the second functional, once it is predicted to gain under 4 meV more in the first or 8 meV in the second, and that gain is counted. One that runs out of steps may have up to 50 meV left. The size correction (after Kumagai and Oba) uses a static permittivity of 13.2 to 18.9 by axis.", "Only the nearest neighbours are listed, so longer bonds may be left out."], "caution": "Some of these results are doubtful; see the notes after them.", "structure": {"cell": {"a": 4.043, "b": 11.41, "c": 12.851, "alpha": 108.5, "beta": 92.4, "gamma": 102.27}, "sites": [["In", "2i", 0.0411, 0.1721, 0.1185], ["In", "2i", 0.2369, 0.6769, 0.2775], ["In", "2i", 0.347, 0.6409, 0.6429], ["As", "2i", 0.1261, 0.0899, 0.7663], ["Se", "2i", 0.0459, 0.192, 0.3383], ["Se", "2i", 0.2651, 0.5461, 0.4054], ["Se", "2i", 0.2572, 0.9506, 0.0939], ["Se", "2i", 0.2898, 0.3358, 0.8579], ["Se", "2i", 0.2704, 0.9144, 0.3806], ["Se", "2i", 0.3694, 0.6657, 0.8599]], "relaxed_in": "r²SCAN+rVV10", "starting_structure": "a calculated one from the Alexandria database"}, "values": {"stable_charges": null, "transition_levels": null, "formation_energy_with_fermi_level_at_valence_band_top_eV": null, "formation_energy_with_fermi_level_in_mid_gap_eV": null}, "ground_state": {"method": "r²SCAN+rVV10", "program": "our DFT code", "energy_above_hull_meV_per_atom": 35, "magnetic_order": "none"}, "notes_on_the_results": {"notes": ["The band edges are HSE06's, by our DFT code, 1.4 eV apart. Aligned by the mean electrostatic potential, HSE06's valence-band top lies 0.20 eV below r²SCAN+rVV10's, and its conduction-band bottom 0.18 eV above r²SCAN+rVV10's, whose gap is 1.04 eV with the supercell's settings. Unless it is said below, a deep level stays put while those edges move, so its depth changes by that edge's shift.", "The defect's levels aren't settled, since at a charge of +3 the whole cell rearranged. Started from the same rearrangement, the perfect supercell gains nothing that matters in PBEsol, so the rearrangement is the defect's own, and reaches too far for this cell.", "The study goes on without counting those runs of the defect, so none of the numbers below is settled. That leaves no calculated state at a charge of +3, though one there may be stable. It may lie far lower, so any formation energy below may be far too high, and any charge beyond those that were calculated is a guess. As the Fermi level rises through the gap, the defect's charge goes from +1 to 0, then −1. (+1/0) lies 0.19 eV above the valence-band top and 1.22 eV below the conduction-band bottom. (0/−1) lies 0.94 eV above the valence-band top and 0.48 eV below the conduction-band bottom.", "At a charge of −1, with four unpaired electrons and 92% of the atoms' spin on one Fe, it has 5 Se at 2.44 to 2.91 Å, where As had 4 Se at 2.41 to 2.98 Å. At a charge of 0, with five unpaired electrons and 83% of the atoms' spin on one Fe, it has 4 Se at 2.37 to 2.59 Å, where As had 3 Se at 2.41 to 2.60 Å. At a charge of +1, with four unpaired electrons and 89% of the atoms' spin on one Fe, it has 5 Se at 2.40 to 2.62 Å, where As had 3 Se at 2.41 to 2.60 Å, and lies 0.3 Å off the site.", "Formation energy, not settled: 0.61 eV with the Fermi level in mid-gap (0.42 eV at the valence-band top and 0.14 eV at the conduction-band bottom), under the conditions of growth that favour the defect most, with chemical potentials, counted from the elements at 0 K, of −0.67 eV for Fe and −0.08 eV for As, in equilibrium with solid As₂Se₃ from the Materials Project, solid Fe₄Se₅ from our own calculations and solid FeSe₂ from the Materials Project. These energies put the crystal 35 meV per atom above its competing phases of other formulas, so it is taken as level with them, which narrows the chemical potentials' range or fixes them.", "At a charge of −1 the defect can capture a hole from the valence-band top, which frees 0.94 eV. Its luminescence isn't settled, since its levels aren't, so these numbers are only for information. The atoms then move, by 4.5 amu^½ Å in mass-weighted distance, and give 0.19 eV to phonons, so the emission peaks at 0.75 eV. Of that relaxation, 0.09 eV is the correction for the cell's size, mostly for the ions' polarisation beyond it. The motion and its forces are only those within the cell. By the forces that set off that motion, the phonons' mean energy is 18 meV, and so the Huang–Rhys factor is 10. That makes the band 0.14 eV wide at half its height in the cold, and 0.24 eV at 300 K. The two states' parabolas cross 0.73 eV up, which is the classical barrier to capture without light. Any error in HSE06's gap passes into these energies.", "At a charge of +3 and +2 at least one starting structure didn't settle, or rearranged the whole cell, and is left out. Where Fe has a partly filled d or f shell, its levels are less sure, since r²SCAN misplaces such a shell. At a charge of +2 a state with one unpaired electron lay lowest in PBEsol, but had some of its charge in a band. So the one that was kept, with three unpaired electrons, may be an excited state, and that charge more stable than it seems.", "These further numbers aren't settled. A state at a charge of +3 isn't counted, since the whole cell rearranged. If it is counted, then by r²SCAN+rVV10's own states, at +3, +2, +1, 0, −1, −2 and −3, the uncounted state at a charge of +3 misses being stable by 1.46 eV. A carrier in a wide orbital is counted from its band edge there, and moves with it from r²SCAN to HSE06. The energy of so spread a hole depends on the cell. At its one k-point, the perfect crystal's highest filled level lies 0.11 eV below the valence-band top.", "The remaining notes are on the crystal's structure and ground state.", "The crystal's relaxation moved far from the starting structure.", "The crystal's strongest bonds, judged by their lengths, formed layers before its relaxation, and now form a three-dimensional network.", "At its size, the gap in r²SCAN+rVV10 is typically 20 to 40% too narrow, by our tests, and can be under half the real one."]}, "run_times": {"this_property": ["Our DFT code, r²SCAN single point, 2 runs (20 atoms): 23 s (20 k-points) and 40 s (90 k-points) on 4 vCPUs.", "Our DFT code, r²SCAN single point with band energies, 3 runs (20 atoms, 20 k-points): from 16 s (bands at 30 k-points) to 25 s (bands at 75 k-points) on 16 vCPUs, summing to 66 s.", "Our DFT code, r²SCAN single point with band energies, 2 runs (20 atoms): 33 s (48 k-points, bands at 4 k-points) and 1.9 min (20 k-points, bands at 61 k-points) on 4 vCPUs.", "Our DFT code, HSE06 single point with band energies (20 atoms, 24 k-points, bands at 6 k-points): 3.7 min on 32 vCPUs (AMD EPYC).", "Our DFT code, r²SCAN DFPT Γ-point phonons, permittivity and Born charges with their ground state (20 atoms, 32 k-points, further k-points of its own for the field's response): 5.3 min on 16 vCPUs (Intel Xeon).", "pydefect, finite-size charge corrections, 41 runs: 1 to 3 s each on 4 vCPUs, summing to 93 s.", "Its runs, timed or not, include those on the perfect crystal, and any on an element, but not those behind its hull of competing phases."]}}